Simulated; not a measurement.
{"property": "capture of carriers at a defect's level", "host": "wurtzite ZnO", "formula": "ZnO", "space_group": "P6_3mc", "defect": "Li on a site of Zn next to Li on a site of Zn", "symbol": "Li_Zn–Li_Zn", "level": "(-1/-2)", "series": ["Capture at the levels of Li_Zn–Li_Zn in wurtzite ZnO", "Capture at the (-1/-2) level of Li_Zn in wurtzite ZnO, alone and with a neighbouring defect"], "method": "Every value is calculated by DFT, and not measured, in our plane-wave PAW DFT code. Each is under its method's name: the screened hybrid HSE06; DD-r²SCAN, which is r²SCAN with a share of 1/ε∞ = 0.229 of unscreened exact exchange; the middle-range hybrid HISS; or plain r²SCAN, whose gap is too narrow. The cell has 140 sites, on r²SCAN's lattice, with one mean-value k-point and smooth cutoffs centred on 510 eV (HSE06 and HISS) and 540 eV (DD-r²SCAN and r²SCAN). Each charge's start came from a search of many sites, shapes and spins in r²SCAN and HSE06, on an earlier build, or from further HSE06 relaxations that bettered it. HSE06 relaxed those starts. To find two states that a downhill path joins, one charge's structure is then given the other charge and relaxed. Each method relaxed both states at those spins, and followed each along the line through the minima, with closed shells kept unpolarised. Lower electronic states were searched for at both minima's structures, and not at the other points. The points take a looser SCF tolerance than the default, which moved a test's energy by under 0.2 meV. Where the carrier leaves its orbital on the defect, the difference of the two curves is extended as a straight line. Levels have Kumagai and Oba's correction (Phys. Rev. B 89, 195205), and count from that method's own band edges. The ions beyond the cell are added, as a second vibration that a point charge displaces, to the relaxation energies, Huang–Rhys factors, light, barriers and cross-sections. Cross-sections follow Alkauskas, Yan and Van de Walle (Phys. Rev. B 90, 075202), on each method's anharmonic curves. All take HSE06's electron–phonon coupling with the bands within 26 meV of the edge, uncorrected for the cell's charge, and a point charge's Sommerfeld factor at HSE06's harmonic mean mass. That analysis is by our own code. There is no spin–orbit coupling, dispersion term, vibrational entropy or narrowing of the gap by vibrations.", "lab_check": {"result": "This kind missed most of the marks that were set before it was compared with measurements. Only its levels passed. The figures are HSE06's, mostly for Si, Ge and GaN, and no gate oxide or silicon nitride was checked.", "levels": "Passed in HSE06 and DD-r²SCAN, and missed in the other two. 55 of 57 were found, and missed by 0.13 eV on average (10% of the gap), and by up to 0.67. DD-r²SCAN's missed by 0.13, HISS's by 0.18 and r²SCAN's by 0.28. Differences within a host missed by 0.14 eV, which is 90% of their mean size, though those over 0.2 eV had the right sign in 93% of pairs. The only three in oxides (Ga₂O₃ and ZnO) were all about 0.4 eV too shallow (34 to 71% of their depth). HSE06's gaps of GaN and AlN are 8% too narrow, and the other hybrids' 5 to 16% too wide. Oxides' gaps may be further off.", "relaxation_energies": "Missed. 20 were too large by 0.17 eV on average (53% of the measured mean), as an offset and not a factor, and the other hybrids' were larger still. In GaN about 0.07 eV of that comes from how the measured ones are defined. Changes within a host were good to 28%, and those over 0.1 eV had the right sign in 96% of pairs. Ten phonon energies were 37% too low, largely as they leave out the ions beyond the cell.", "light": "Missed. All 16 energies were too low, by 0.45 eV on average (17%; DD-r²SCAN's missed by 12% and HISS's by 11%) and by up to 1.3 in ZnO, though changes over 0.2 eV within a host all had the right sign. Ten widths in GaN were within 11% on average, but their order was unreliable.", "cross_sections": "Missed badly. 30 of 44 got a value. The 16 that release under three times their relaxation energy were off by a median factor of 10, and by up to 10⁵. The other 14 were off by a median factor of about 6,000, and by up to 10¹⁰ or more, nearly all too low, as were all 7 at attractive centres.", "barriers": "Missed. The cross-sections' own had a value for only 11, which missed by 0.02 eV on average, or as much as their size. Of the 16 classical barriers on the curves, 8 were under 0.1 eV, and the rest were 0.12 to 2.3 eV. So a high barrier or a small cross-section here doesn't show that the real capture is slow."}, "known_error": "A random sample, of 69 levels of 25 defects, was repeated in HSE06 in a cell about twice as large, at one k-point. In gaps over 2 eV the levels moved by 0.3% of the gap on average, the relaxation energies by 1.5% of their mean and the barriers by 5% of theirs. In narrower gaps those were 1.3%, 7% and 27%, the last mostly in a few cases. Cross-sections typically moved under twofold, but at worst by over 10⁵ (in Ge). By the later, fuller set of those repeats, about one in nine distances between the minima, and one in seven Huang–Rhys factors, moved by 10% or more. Searching 26 crossings in all coordinates changed their barriers by about 20% of their mean, and lowered 5 by over 0.1 eV. In a small cell, VASP's HSE06 repeated 172 sums of the two relaxation energies to 0.3% of their mean in the wider gaps, and to 0.5% in the narrower. In one more it ended in another electronic state, and was 55% higher. A barrier that rests on an extended curve is rough. Searching 61 defects again, with three times the random moves, found a lower state at 7 of their 183 stable charges (4%).", "definitions": "Q is the mass-weighted distance along the straight line from the higher charge's minimum (x = 0) to the lower's (x = 1). A charge's relaxation energy is its energy at the other's structure above its own minimum. Its phonon energy is from the cell's curvature along Q about that minimum, and its Huang–Rhys factor counts the phonons in its relaxation. A barrier on the curves is the least classical energy at which the two states meet, with the carrier at its band's edge. Tunnelling or a crossing off the line can make a real activation energy far lower, and a repulsive centre's field adds to it. Marcus's is (released − λ)²/4λ, for the mean relaxation energy λ, where the two are within twofold. A capture is inverted if it releases more than the final charge's relaxation energy. Light's energies are vertical ones, between the level and that band's edge. They're given where they lie in the gap and both charges keep the carrier on the defect, and don't show that it glows. A width is at half height, for a Gaussian. It takes one vibration along the line for all those in the cell, and so is narrower than they would give wherever soft and stiff ones both take part. A cross-section is for direct capture by many phonons alone, into one final structure, and is the coefficient over √(3kT/m), with the density-of-states mass. It leaves out capture through excited or hydrogen-like states, other vibrations, Auger capture and light, so a real one can be far larger. The carrier is taken to be in its band, though many oxides trap holes by themselves. A host's atom between the sites, with an empty site beside it, has sometimes just swung aside by about 1 Å, with its bonds whole. A small v is a vacancy.", "notes_with_values_in_HSE06_unless_they_name_another_method": ["Some of these results are doubtful; see the notes after them."], "band_gap_eV": {"HSE06": 2.54, "DD-r²SCAN": 3.35, "HISS": 3.46, "r²SCAN": 1.26}, "level_above_valence_band_eV": {"HSE06": 1.03, "DD-r²SCAN": 1.57, "HISS": 1.62}, "distance_between_the_minima_u½Å": {"HSE06": 2.77, "DD-r²SCAN": 2.93, "HISS": 2.99}, "longest_move_of_an_atom_Å": {"HSE06": 0.33, "DD-r²SCAN": 0.35, "HISS": 0.37}, "part_of_each_relaxation_energy_from_ions_beyond_the_cell_eV": 0.21, "states": [{"charge": -1, "net_spin_μB": 1, "structure_in_HSE06": "One Li lies 0.30 Å from a 4-fold site of Zn, with 3 O at 1.88 to 1.89 Å. One Li lies on a 4-fold site of Zn, with 4 O at 1.92 to 2.04 Å. Those two atoms are 3.55 Å apart.", "relaxation_is_a_rough_one_from_an_extended_curve_in": "HSE06 and DD-r²SCAN", "relaxation_energy_eV": {"HSE06": 0.76, "DD-r²SCAN": 1.02, "HISS": 1.16}, "phonon_energy_meV": {"HSE06": 27, "DD-r²SCAN": 28, "HISS": 29}, "Huang_Rhys_factor": {"HSE06": 23.0, "DD-r²SCAN": 32.0, "HISS": 36.0}}, {"charge": -2, "net_spin_μB": 0, "structure_in_HSE06": "One Li lies on a 4-fold site of Zn, with 4 O at 1.92 to 2.01 Å. One Li lies on a 4-fold site of Zn, with 4 O at 1.92 to 2.01 Å. Those two atoms are 3.15 Å apart.", "relaxation_energy_eV": {"HSE06": 1.18, "DD-r²SCAN": 1.27, "HISS": 1.37}, "phonon_energy_meV": {"HSE06": 39, "DD-r²SCAN": 38, "HISS": 39}, "Huang_Rhys_factor": {"HSE06": 28.0, "DD-r²SCAN": 31.0, "HISS": 32.0}}], "electron_capture": {"reaction": "Li_Zn–Li_Zn(-1) + e⁻ → Li_Zn–Li_Zn(-2)", "centre": "repulsive", "energy_released_eV": {"HSE06": 1.51, "DD-r²SCAN": 1.78, "HISS": 1.84}, "barrier_on_the_curves_eV": {"HSE06": 0.02, "DD-r²SCAN": 0.05, "HISS": 0.04}, "Marcus's_barrier_eV": {"HSE06": 0.08, "DD-r²SCAN": 0.09, "HISS": 0.07}, "emitted_light_eV": {"HSE06": 0.33, "DD-r²SCAN": 0.51, "HISS": 0.48}, "absorbed_light_that_frees_the_carrier_eV": {"HISS": 3.01}, "doubts_on_the_cross_section": "In HSE06 the curves cross close to the minimum at which the coupling was taken, where a coupling that is linear in the move vanishes, so the cross-section may be off tenfold or more, mostly by being too small.", "direct_multiphonon_cross_section_at_300_K_cm²": {"HSE06": 2.1e-19, "DD-r²SCAN": 1.6e-19, "HISS": 1.7e-19}, "its_range_among_the_hybrids_in_decades": 0.1, "in_HSE06": {"coupling_eV_per_u½Å": 0.011, "coupling_taken_at": "Li_Zn–Li_Zn(-1)", "Sommerfeld_factor_at_300_K": 0.017, "coefficient_at_300_K_cm³_per_s": 5e-12, "cross_section_cm²": {"150 K": 4.5e-20, "450 K": 4e-19}, "its_activation_energy_near_300_K_eV": 0.05}}, "hole_capture": {"reaction": "Li_Zn–Li_Zn(-2) + h⁺ → Li_Zn–Li_Zn(-1)", "centre": "attractive", "energy_released_eV": {"HSE06": 1.03, "DD-r²SCAN": 1.57, "HISS": 1.62}, "barrier_rests_on_an_extended_curve_in": "HSE06, DD-r²SCAN and HISS", "barrier_on_the_curves_eV": {"HSE06": 0.04, "HISS": 0.07}, "Marcus's_barrier_eV": {"HSE06": 0.0, "DD-r²SCAN": 0.04, "HISS": 0.02}, "emitted_light_eV": {"HISS": 0.45}, "absorbed_light_that_frees_the_carrier_eV": {"HSE06": 2.21, "DD-r²SCAN": 2.84, "HISS": 2.98}, "doubts_on_the_cross_section": "A value over 2.5e-14 cm² passes what s-wave scattering allows at 300 K, so it only shows that the capture is very fast.", "direct_multiphonon_cross_section_at_300_K_cm²": {"HSE06": 8.9e-13, "DD-r²SCAN": 1.4e-13, "HISS": 3.6e-13}, "its_range_among_the_hybrids_in_decades": 0.8, "in_HSE06": {"coupling_eV_per_u½Å": 0.051, "coupling_taken_at": "Li_Zn–Li_Zn(-1)", "Sommerfeld_factor_at_300_K": 30.0, "coefficient_at_300_K_cm³_per_s": 8e-06, "cross_section_cm²": {"150 K": 1.5e-12, "450 K": 6.7e-13}, "its_activation_energy_near_300_K_eV": -0.02}}, "agreement_between_methods": {"the_level_lies": {"in the gap's lower half": "HSE06, DD-r²SCAN and HISS"}, "the_lower_barrier_on_the_curves_is": {"neither, within 0.05 eV or both too high": "HSE06 and HISS", "the electron's": "DD-r²SCAN"}, "the_electron's_capture_is": {"inverted": "HSE06, DD-r²SCAN and HISS"}, "the_hole's_capture_is": {"inverted": "HSE06, DD-r²SCAN and HISS"}, "range_of_λ_among_the_hybrids_as_percent_of_its_mean": 26}, "atoms_in_HSE06": {"orbital_that_takes_the_carrier": "By Löwdin's projections at x = 0.5 and one k-point, which can make like atoms differ, it has 70% on O7 (mostly p), and 3% on the half of the atoms that is furthest from the defect.", "bonds_and_near_distances_that_change_most_Å_from_-1_to_-2": ["O7–Li1 2.504 → 1.917", "O7–Li2 2.039 → 1.917", "O3–Li1 1.894 → 2.009", "O1–Li1 1.879 → 1.988", "O2–Li1 1.888 → 1.995", "Zn1–O7 1.992 → 1.891"], "columns": "atom | place at x = 0, in Å from the defect's middle | move to x = 1, in Å | moments at x = 0 and 1, in μB | Bader charges likewise", "nearest_atoms": ["Li1 | -1.77 0.03 0.02 | 0.27 -0.16 -0.10 | 0.01 0.00 | 0.89 0.89", "Li2 | 1.77 -0.03 -0.02 | -0.13 -0.10 -0.07 | 0.01 0.00 | 0.89 0.89", "O1 | -1.56 1.75 -0.71 | -0.01 0.01 0.00 | 0.01 0.00 | -1.35 -1.34", "O2 | -1.55 -0.12 1.89 | -0.01 0.00 0.02 | 0.01 0.00 | -1.35 -1.34", "O3 | -3.15 -1.05 -0.71 | -0.03 -0.01 0.00 | 0.01 0.00 | -1.35 -1.34", "O4 | 1.69 1.76 -0.71 | 0.01 0.00 0.00 | 0.00 0.00 | -1.35 -1.34", "O5 | 1.69 -0.12 1.91 | 0.01 -0.01 0.00 | 0.00 0.00 | -1.35 -1.34", "O6 | 3.27 -1.06 -0.72 | 0.04 0.00 0.00 | 0.03 0.00 | -1.33 -1.34", "O7 | 0.27 -1.17 -0.79 | -0.20 0.12 0.11 | 0.83 0.00 | -0.81 -1.39", "Zn1 | 0.07 -1.04 -2.77 | 0.00 0.01 0.19 | 0.02 0.00 | 1.31 1.28"]}, "curves_in_HSE06": {"columns": "x | Q in u½Å | the cell's energy in eV above its own minimum, of Li_Zn–Li_Zn(-1) | of Li_Zn–Li_Zn(-2). Brackets mark a point that the curve leaves out, as one charge's electrons are changing their state there or before it, and a dash one that wasn't obtained.", "points": ["-2.01 | -5.58 | 2.584 | (6.047)", "-1.45 | -4.02 | 1.387 | 4.418", "-0.94 | -2.60 | 0.593 | 3.024", "-0.46 | -1.27 | 0.144 | 1.872", "0.00 | 0.00 | 0.000 | 0.972", "0.25 | 0.69 | 0.041 | 0.583", "0.50 | 1.39 | 0.159 | 0.279", "0.75 | 2.08 | 0.323 | 0.076", "1.00 | 2.77 | (0.425) | 0.000", "1.35 | 3.74 | (0.656) | 0.198", "1.58 | 4.39 | (1.118) | 0.659", "1.80 | 4.99 | (1.928) | 1.474", "1.99 | 5.52 | (3.137) | 2.689"]}, "host_crystal": {"primitive_cell_Å": ["3.2354 0.0000 0.0000", "-1.6177 2.8020 0.0000", "0.0000 0.0000 5.2115"], "supercell_matrix": [[2, 4, -1], [1, -3, -1], [-4, -3, -1]], "nearest_image_Å": 12.4, "means_over_directions_in_r²SCAN": {"optical_permittivity": 4.36, "static_permittivity": 9.08, "mean_longitudinal_optical_phonon_meV": 70}, "masses_of_one_band_and_valley_in_HSE06": {"electron": {"density_of_states": 0.25, "harmonic_mean": 0.25}, "hole": {"density_of_states": 1.7, "harmonic_mean": 0.7}}}, "notes_on_the_results": {"notes_with_values_in_HSE06_unless_they_name_another_method": ["In the search for starts this pair at -2 lay above its separated parts at every Fermi level, so there it isn't bound, and would last only while they can't move.", "In r²SCAN a carrier spread over the cell on relaxing, so there are no values."]}, "run_times": ["HSE06 relaxation and search for lower electronic states in our DFT code, 3 runs (140 atoms): 20 to 25 s each on one H100.", "HSE06 in our DFT code: both charges' relaxations, the points of both curves, and the searches for lower electronic states (140 atoms): 207 s on one H100.", "HSE06 relaxation of the perfect supercell, and band edges in the primitive cell, in our DFT code (140 atoms): 13 s on one H200.", "HSE06 electron–phonon couplings with the band edges in our DFT code (140 atoms): 107 s on one H100.", "DD-r²SCAN in our DFT code: both charges' relaxations, the points of both curves, and the searches for lower electronic states (140 atoms): 281 s on one H100.", "DD-r²SCAN relaxation of the perfect supercell, and band edges in the primitive cell, in our DFT code (140 atoms): 17 s on one H200.", "HISS in our DFT code: both charges' relaxations, the points of both curves, and the searches for lower electronic states (140 atoms): 231 s on one H100.", "HISS relaxation of the perfect supercell, and band edges in the primitive cell, in our DFT code (140 atoms): 26 s on one H200.", "r²SCAN in our DFT code: both charges' relaxations, the points of both curves, and the searches for lower electronic states (140 atoms): 810 s on 32 vCPUs (AMD EPYC 9755).", "r²SCAN relaxation of the perfect supercell, and band edges in the primitive cell, in our DFT code (140 atoms): 12 s on 32 vCPUs (AMD EPYC)."]}